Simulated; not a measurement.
{"step": "WOBr3* → WBr3* + O*", "face": "W(110)", "about": "Part of a network of reactions for the thermal atomic layer deposition of W on itself. The slab was cut from the crystal at rev-vdW-DF2's lattice (a = 3.172 Å), and is 6.7 Å thick, with its lowest 50% of atoms held. In rev-vdW-DF2's tests of this slab with Cl, CO and an adatom, a finer k-mesh than the energies' moved an energy of adsorption by up to 0.04 eV (2.1%), a wider cell (where the site was the same) by 0.010 eV (0.5%), and more held layers by 0.02 eV (0.8%), where the percentages are of those energies' mean size.", "method": "Plane-wave PAW DFT in our DFT code. rev-vdW-DF2 made the structures and vibrations, from starts that learned potentials proposed, and r²SCAN+rVV10, optB88-vdW and RPBE are single points on those structures. optB88-vdW is close kin to rev-vdW-DF2, so their agreement shows little, and RPBE has no dispersion, so it binds large fragments too weakly. A star marks what is adsorbed. Each fragment is alone in its cell on a clean face, where a film that grows is crowded and rough. Energies are electronic, with no zero-point energy unless they say so. The slab is W64, with its lowest 32 atoms held, in a cell of 1.14 nm² by 22.5 Å, with a dipole correction. Its k-mesh is 3×3 for structures and 3×3 for energies, which are extrapolated from a Gaussian smearing of 0.2 eV. Each energy had a search for lower electronic states. rev-vdW-DF2's also tested for a magnet, and the other methods have spin only where it found one. Wavenumbers are with the slab held still, so by the reduced mass the stretch of a bond to one of its atoms is too low, by up to about half where that atom is much the lighter. Reactants and products are each at their lowest found, and apart, from runs that aren't among those timed here. Atoms count as bonded within 1.22 times the sum of their covalent radii plus 0.1 Å, and hollows of different stacking aren't told apart.", "search": "The learned potential PET-MAD began 18 scans and 40 guesses with the bonds half made, and refined the lowest, which it also tried at 24 other places. Another learned potential climbed from 32 copies of the lowest tops. A second search began from a low pose of WOBr3* that DFT had relaxed, and DFT also tried pulling that apart. DFT tried 3 of the lowest paths, and a lower one may exist. Moves between sites and conformers are taken to be faster than the step. One calculator jumped between all these structures, which is the likely cause of any warning on its trajectory's energy.", "known_errors": ["Against 15 barriers of small molecules on Ru, Rh, Ir and NiAl, derived from measurements (three are those of functionals that match molecular beams, one of them RPBE), the mean absolute error was 0.41 eV (46% of the mean size) in rev-vdW-DF2, 0.50 (55%) in r²SCAN+rVV10, 0.35 (39%) in optB88-vdW and 0.16 (18%) in RPBE. On average rev-vdW-DF2 put the 7 from the gas 0.56 eV (77%) too low, the 5 splittings on the surface 0.29 eV (31%) too low and the 3 recombinations 0.28 eV (22%) too high. In rev-vdW-DF2, 29 differences between them of over 0.2 eV (0.87 on average) were 58% off, and 86% had the right sign. So rev-vdW-DF2 missed our pass mark (0.2 eV and 25%, with differences under 50% off and 85% right in sign). RPBE met it. Trends between faces are barely tested. No measured case had a halogen, a precursor or a large ligand, or was on Mo or a silicide.", "In all 26 whole reactions that were checked against tabulated enthalpies (of metal halides, carbonyls and RuO₄), all four methods put the way from the gaseous precursor to the film too far uphill, by a mean 1.6 to 1.9 eV a molecule (47% to 57% of the mean size). Their spread doesn't show this error, and how it's shared among the steps is unknown.", "A random 162 steps were searched again on PET-MAD alone, about three times as hard and from another seed. In rev-vdW-DF2 its top was over 0.1 eV lower (about 14% of a typical barrier) in 24, and that much higher in 11. Only 10 of the lower ones were converged saddles that lead to the products, and those were at most 0.5 eV lower.", "As a test of the program alone, VASP made r²SCAN+rVV10 single points on the same structures for 1099 steps of smaller fragments without spin. Its barriers differed from our DFT code's by a mean 0.004 eV (0.6% of their mean size), and by at most 0.03."], "outcome": "On the lowest proposed path DFT found no saddle, and its start relaxed straight to the products. The top is no stationary point: DFT relaxed it with its reacting coordinates held where PET-MAD's path was highest, and with springs on any other bond within the adsorbate that was about to part.", "top_above_the_reactants_eV": {"rev-vdW-DF2": 0.44, "r²SCAN+rVV10": 0.39, "optB88-vdW": 0.44, "RPBE": 0.58, "range": "0.19 eV, 41% of their mean size (0.05 eV without RPBE)"}, "rates": {"about": "By transition-state theory, at kT/h over the highest in free energy of the top and the two sides, with no tunnelling, diffusion or count of equivalent paths. Where two fragments meet, a constant is per site, and is to be multiplied by both coverages. The adsorbate's atoms vibrate harmonically on a rigid slab, with imaginary modes and those under 50 cm⁻¹ raised to that, which understates the entropy of what is loosely bound.", "°C": [200, 300, 400], "forward": {"rev-vdW-DF2_zero_point_change_to_the_top_eV": -0.02, "rev-vdW-DF2_prefactor_over_the_top_at_300_°C_per_s": "2.9e+12", "log10_rate_constant_per_s": {"rev-vdW-DF2": [8.0, 8.8, 9.3], "r²SCAN+rVV10": [8.6, 9.3, 9.8], "optB88-vdW": [8.0, 8.8, 9.4], "RPBE": [6.5, 7.6, 8.3], "range": [2.1, 1.7, 1.5], "range_without_RPBE": [0.6, 0.5, 0.5]}}}, "in_rev-vdW-DF2": {"apart": {"WOBr3*": "W to 4 W; Br to 3 W; Br to 1 W (×2); O to 1 W", "O*": "O to 3 W"}, "along_the_path": {"top": {"eV_against_the_top_on_the_structures_mesh": 0.0, "parting_W1–O5_Å": 2.81, "bonded": "W to 4 W; Br to 1 W (×2); Br to 3 W; O to 3 W"}, "after": {"eV_against_the_top_on_the_structures_mesh": -0.75, "parting_W1–O5_Å": 3.36, "bonded": "W to 4 W; Br to 1 W (×2); Br to 3 W; O to 3 W"}}, "at_the_top": {"bonds_to_the_slab_Å": {"W1–W(s)": [2.45, 2.5, 3.21, 3.33], "Br2–W(s)": [2.73], "Br3–W(s)": [2.72], "Br4–W(s)": [2.68, 2.83, 2.84], "O5–W(s)": [2.08, 2.11, 2.11]}, "own_bonds_Å": {"W1–Br2": 2.55, "W1–Br3": 2.53, "W1–Br4": 2.91}, "bader_charge_e": -1.91, "bader_charges_e": {"W1": 0.66, "Br2": -0.5, "Br3": -0.49, "Br4": -0.47, "O5": -1.12}, "work_function_eV": {"clean": 5.02, "with_it": 4.58}, "d_band_centre_of_the_bonded_atoms_when_clean_eV": 0.0, "largest_move_of_a_slab_atom_Å": 0.1, "wavenumbers_cm-1": "28 42 43 57 71 100 103 109 147 156 187 218 262 312 476", "structure_Å": "W1 0.00 0.00 2.03; Br2 0.56 2.37 2.79; Br3 -0.22 -2.40 2.80; Br4 -2.74 0.95 2.24; O5 2.57 -0.84 1.29; W(s) -0.56 -2.50 0.10; W(s) -1.50 0.07 0.03; W(s) 1.29 0.10 -0.05; W(s) 0.36 2.67 0.09; W(s) -2.45 2.70 0.02; W(s) -4.29 0.08 0.03; W(s) 2.26 -2.52 0.05; W(s) 4.03 0.07 0.08"}}, "notes": ["WBr3* has no energy, as it relaxed to WBr2* + Br*.", "Another path has a saddle in rev-vdW-DF2, at +0.34 eV from this top.", "Past the top further bonds part, to give WBr2* + Br* + O*, so the path doesn't end at the equation's products, and any backward rate follows only from detailed balance."], "doubts": ["Some of these results are doubtful; see the notes after them."], "notes_on_the_results": {"doubts": ["WOBr3* is 0.12 eV higher in rev-vdW-DF2 in the lowest pose found with no bond past the usual limit."]}, "run_times": ["a search for a fragment's poses with the learned potential PET-MAD (69 atoms): 465 s on 16 vCPUs (Intel Xeon).", "a search for a step's saddles with the learned potential PET-MAD, 2 runs (69 atoms): 746 to 1,006 s each on 16 vCPUs (AMD EPYC).", "rev-vdW-DF2 search for a saddle and its ends in our DFT code, with the learned potential PET-MAD choosing the steps, 4 runs (69 atoms): 1,130 to 15,221 s each on 16 vCPUs (AMD EPYC, Intel Xeon).", "rev-vdW-DF2 relaxation of a slab in our DFT code (64 atoms): 78 s on 16 vCPUs (Intel Xeon).", "rev-vdW-DF2 single point on a slab in our DFT code, with a search for lower electronic states, 3 runs (64 to 69 atoms): 35 to 825 s each on 16 vCPUs (AMD EPYC, Intel Xeon).", "r²SCAN+rVV10 single point on a slab in our DFT code, with a search for lower electronic states, 2 runs (64 to 69 atoms): 140 to 196 s each on 16 vCPUs (AMD EPYC, Intel Xeon).", "optB88-vdW single point on a slab in our DFT code, with a search for lower electronic states, 2 runs (64 to 69 atoms): 46 to 75 s each on 16 vCPUs (AMD EPYC).", "RPBE single point on a slab in our DFT code, with a search for lower electronic states, 2 runs (64 to 69 atoms): 36 to 65 s each on 16 vCPUs (AMD EPYC, Intel Xeon).", "searches for saddles and their ends with a learned potential, and not DFT (69 atoms): 20 s on one shared H100.", "rev-vdW-DF2 force constants of an adsorbate by finite differences in our DFT code (69 atoms): 1,903 s on 16 vCPUs (Intel Xeon)."]}